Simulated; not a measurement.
{"formula": "KTlPuCl6", "space_group": "Cc", "property": "Bader charges", "method": {"name": "r²SCAN+U (U = 1 eV on Pu), with Bader's analysis of the density", "program": "our DFT code", "known_error": "In our tests on over 100 crystals, our DFT code's and VASP's mean charges of an element differed by 0.01 e in the median, and by about 0.3 e at most, in perchlorates, where our DFT code's match a calculation with all the electrons."}, "notes": ["A Bader charge is not an oxidation state: in a salt it's usually smaller, and in an alloy it also counts how the atoms share the space.", "Our own script averages the atoms' charges, and gives any maximum of the density on a bond between two like atoms of a non-metal or metalloid to those atoms.", "The values leave out spin–orbit coupling.", "The remaining notes are on the crystal's structure and ground state.", "An order of f orbitals can distort a crystal far more here than it really does.", "r²SCAN+U can choose the wrong magnetic order, or give one to a crystal that really has none."], "caution": "The crystal's structure or ground state is in some doubt; see the notes after the results.", "values": {"mean_charges_e": {"K": 0.89, "Tl": 0.81, "Pu": 2.28, "Cl": -0.66}, "mean_basin_volumes_Å3": {"K": 23.0, "Tl": 32.4, "Pu": 18.0, "Cl": 33.0}}, "structure": {"cell": {"a": 7.353, "b": 12.971, "c": 11.408, "beta": 90.37}, "sites": [["K", "4a", 0, 0.1752, 0], ["Tl", "4a", 0.0052, 0.4855, 0.2752], ["Pu", "4a", 0.0027, 0.1553, 0.3993], ["Cl", "4a", 0.0677, 0.013, 0.7828], ["Cl", "4a", 0.2048, 0.2642, 0.2587], ["Cl", "4a", 0.2302, 0.2978, 0.7629], ["Cl", "4a", 0.2853, 0.4605, 0.0222], ["Cl", "4a", 0.2958, 0.1089, 0.5191], ["Cl", "4a", 0.4363, 0.1692, 0.0026]], "relaxed_in": "r²SCAN+U (U = 1 eV on Pu)", "starting_structure": "a calculated one from the Alexandria database"}, "ground_state": {"method": "r²SCAN+U", "program": "our DFT code", "energy_above_hull_meV_per_atom": 8, "magnetic_order": "ferromagnetic", "kind_of_order_is_decided_in_this_method": false}, "notes_on_the_results": {"notes": ["The remaining notes are on the crystal's structure and ground state.", "The crystal's relaxation moved far from the starting structure.", "The crystal's relaxation began in space group P-31c with 18 atoms in the primitive cell, and didn't keep that symmetry.", "The ground state's moments on plutonium are the spins alone, without the orbital moments that spin–orbit coupling brings. The real moments on plutonium, and their order, may be quite different, or they may vanish.", "The magnetic order is undecided, since the lowest states are too close to rank with confidence."]}, "run_times": {"this_property": ["Our DFT code, r²SCAN+U single point with Bader charges (18 atoms, 75 k-points, spin-polarised): 73 s on 16 vCPUs (Intel Xeon)."]}}